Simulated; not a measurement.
{"formula": "Sr2TaMoO6", "space_group": "I4/m", "property": "Bader charges", "method": {"name": "r²SCAN+U (U = 2.7 eV on Mo), with Bader's analysis of the density", "program": "our DFT code", "known_error": "In our tests on over 100 crystals, our DFT code's and VASP's mean charges of an element differed by 0.01 e in the median, and by about 0.3 e at most, in perchlorates, where our DFT code's match a calculation with all the electrons."}, "notes": ["A Bader charge is not an oxidation state: in a salt it's usually smaller, and in an alloy it also counts how the atoms share the space.", "Our own script averages the atoms' charges, and gives any maximum of the density on a bond between two like atoms of a non-metal or metalloid to those atoms.", "The values leave out spin–orbit coupling.", "The remaining notes are on the crystal's structure and ground state.", "The gap in r²SCAN+U may be too narrow, but a U on Mo or W can also open a gap in a crystal that is really a metal.", "r²SCAN+U can choose the wrong magnetic order, or give one to a crystal that really has none."], "caution": "The crystal's structure or ground state is in some doubt; see the notes after the results.", "structure": {"cell": {"a": 5.674, "c": 8.161}, "sites": [["Sr", "4d", 0, 0.5, 0.25], ["Ta", "2a", 0, 0, 0], ["Mo", "2b", 0, 0, 0.5], ["O", "4e", 0, 0, 0.2428], ["O", "8h", 0.194, 0.2902, 0]], "relaxed_in": "r²SCAN+U (U = 2.7 eV on Mo)", "starting_structure": "a calculated one, made by putting other elements into a structure from the Materials Project or the Crystallography Open Database and relaxing it with the learned potential PET-OMat"}, "values": {"mean_charges_e": {"Sr": 1.63, "Ta": 2.97, "Mo": 2.0, "O": -1.37}, "mean_basin_volumes_Å3": {"Sr": 16.2, "Ta": 8.8, "Mo": 11.8, "O": 13.1}}, "ground_state": {"method": "r²SCAN+U", "program": "our DFT code", "energy_above_hull_meV_per_atom": 0, "magnetic_order": "antiferromagnetic"}, "notes_on_the_results": {"notes": ["The remaining notes are on the crystal's structure and ground state.", "The lowest calculated mixture of competing phases rests on the fitted energy of Mo, with which that metal's compounds are usually off by 0.1 eV for each of its atoms, and seldom by over 0.3. Alloys and other metal-rich compounds of Mo are left out in r²SCAN+U, and one of them might lower the mixture."]}, "run_times": {"this_property": ["Our DFT code, r²SCAN+U single point with Bader charges (20 atoms, 150 k-points, spin-polarised): 23 s on 16 vCPUs (AMD EPYC)."]}}